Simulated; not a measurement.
{"subject": "Diffusion of one W adatom on one layer of pseudomorphic Ru on W(110)", "series": ["Adatoms on one layer of pseudomorphic Ru on W(110), in which the adatom changes", "W adatoms on W(110), with a pseudomorphic cap beneath them, in which the cap changes"], "substrate": "The cell has Ru₁₆W₄₈ and one adatom, in 10.93 × 10.93 Å at 109°, and is 22.2 Å high. It was cut from the bcc crystal (a = 3.154 Å in PBEsol), with close-packed rows along x, and its lowest 32 atoms are held. The added element's arrangement is a chosen model, begun on the sites that continue the metal's own stacking, and wasn't compared with others, such as mixed, clustered or misfitted ones. The clean slab was relaxed in each semilocal method, also from one random shake, after which it distorted by up to 0.23 Å in PBEsol (which lowers the cell by 0.62 eV) and by up to 0.24 Å in RPBE (which lowers the cell by 0.57 eV). Each method keeps its own lowest structure, and the others' began from r²SCAN+rVV10's. The lowest site's slab was also relaxed without its adatom. That found nothing lower in PBEsol and RPBE. It ended under that clean slab, by 2.40 eV in r²SCAN+rVV10 (with atoms moved by up to 0.7 Å). So there adsorption energies count from that reconstructed layer, which this cell's size may select, and whose arrangement the site may or may not share. The clean surface's other values, the changes from it and the names of places are of the first structure. No other reconstruction was tried, whatever the real face does.", "method": {"PBEsol": "Plane-wave PAW in the DFT code, with a cutoff of 420 eV (the middle of a smooth one), 3 × 3 k-points centred on Γ, Gaussian smearing of 0.15 eV extrapolated to zero, and a dipole correction. Sites and saddles were run without spin, unless a test of each found a lower magnetic state. Each site and saddle is converged to 0.03 eV/Å on DFT's own forces, and each saddle's DFT curvature along its path is negative or nearly zero, unless a doubt says otherwise. Forces had an SCF tolerance of 1e-6 eV an atom, which is looser than the default. Each energy had the default, and the program's search for lower electronic states. In a magnetic slab that search keeps the order of the slab's moments.", "r²SCAN+rVV10": "Converged in the same way at its own lattice constant (+0.2%), with a cutoff of 450 eV. PBEsol's points didn't give its barriers, so it had a search of its own, from those paths.", "RPBE": "Converged in the same way at its own lattice constant (+1.4%), with a cutoff of 420 eV. PBEsol's points didn't give its barriers, so it had a search of its own, from those paths.", "search": "The learned potential PET-MAD-S v1.6.0, corrected to this case's 233 PBEsol points, proposed the structures. From 15 unlike places it found 10 sites and traced 64 paths between sites, and 6 exchanges with one surface atom, of which DFT followed the lowest if it came within about 0.6 eV of the hops. Every energy here is DFT's, but which sites a saddle joins, and the stability of each point in other directions, rest on that corrected potential.", "left_out": "The energies have no zero-point or thermal part, and no spin–orbit coupling. The cell is neutral, and the surface has no defects but those named."}, "known_errors": ["No measurement on a strained, capped, alloyed or partly covered metal was compared. Against 87 measured barriers on flat faces, mostly of metals, r²SCAN+rVV10's median error is 26% (0.08 eV), more often too high than too low, which misses our mark of 20%. Between cases that share an adatom or a substrate and differ by over 0.1 eV, it has the right order in 169 of 186 pairs, with a mean error of 47% of the mean difference. The measurements have errors too, and those of different laboratories sometimes differ severalfold. On the 67 that all three have, the median errors are 25% in r²SCAN+rVV10, 26% in PBEsol and 19% in RPBE.", "Against 26 measured adsorption energies of metal atoms, nearly all on metals, r²SCAN+rVV10's median error is 26% (0.53 eV; always guessing the measured median gives 15%), and it binds too strongly in 21. That misses our mark of 10%.", "A harder search from other starts, begun on another potential, was made for 24 random cases of this sort. It changed none of 31 barriers by over 0.03 eV, and 2 more had a value in only one of the searches. Rearranged structures are only met by chance, and it met one over 0.1 eV below the usual search's lowest in 1 of those cases. In one its lowest site was 1.6 eV (20%) higher.", "In 15 random cases on flat metals, two more layers with a finer k-mesh and more vacuum changed barriers by a mean of 0.01 eV (2% of their mean size) and at most 0.03 eV, and adsorption energies by a mean of 0.04 eV (1% or less of their mean size) and at most 0.14 eV. In 1 case the larger cell gave no barrier. In one more the two cells' lowest sites were unlike structures, 2.8 eV apart.", "In 11 random cases on flat metals, a wider cell changed barriers by a mean of 0.01 eV (3% of their mean size) and at most 0.07 eV, and adsorption energies by a mean of 0.04 eV (1% of their mean size) and at most 0.11 eV. In one more the two cells' lowest sites were unlike structures, 1.1 eV apart."], "meanings": "An adsorption energy is from the clean slab and the free atom, and is negative where the atom binds. A barrier for hopping is the highest saddle on the lowest route that was found from the adatom's lowest site to a copy of it, less that site's energy. A structure counts as rearranged, and not as a site, if an atom of the slab has left its place, or if the adatom lies over 2 Å below where it would touch the slab from above (by covalent radii). In an exchange the adatom takes a surface atom's place, and that atom becomes the adatom. Its barrier also counts from the lowest site.", "doubts": ["Some of these results are doubtful; see the notes after them."], "energies_eV": {"barrier for hopping, in the easiest direction": {"PBEsol": 0.749, "RPBE": 0.748}, "barrier for exchange with a surface atom": {"PBEsol": 0.558, "r²SCAN+rVV10": 0.522, "RPBE": 0.519}, "adsorption energy": {"PBEsol": -7.727, "r²SCAN+rVV10": -6.811, "RPBE": -6.215}}, "not_found": ["The barrier for hopping in the easiest direction isn't given in r²SCAN+rVV10, as r²SCAN+rVV10's lowest route slides a whole endless row of the surface, which only so small a cell allows. That route's top lies 0.84 eV above the site."], "agreement_between_methods": ["The barrier for hopping spans 0.001 eV among these 2 methods, or 0% of their mean size.", "The adsorption energy spans 1.512 eV among these 3 methods, or 22% of their mean size.", "Of the easiest hop and exchange, exchange is lower in PBEsol and RPBE.", "They agree on the sign of each energy that more than one of them gives."], "routes_in_PBEsol": {"barrier for hopping, in the easiest direction": "Routes of this height span the whole plane. On the corrected potential one of them has 13 moves, of 0.3, 1.0, 2.5, 0.2, 0.2, 2.5, 1.0, 0.3, 0.2, 2.5, 0.3, 2.5 and 0.2 Å, and advances by (-3.6, -5.2) Å. A move of under 0.3 Å is the surface's own rearrangement, such as a dimer's flip.", "barrier for exchange with a surface atom": "On the corrected potential the Ru atom that is pushed out ends 3.0 Å from where the adatom was, along [001]."}, "sites_and_saddles_in_PBEsol": {"lowest site": {"place": "a long bridge (the lattice's own site)", "nearest_neighbours_A": "1 Ru at 2.38, 1 Ru at 2.40, 1 Ru at 2.41, 1 Ru at 2.52", "height_over_the_clean_slab's_outermost_atom_A": 1.36, "most_displaced_atom_of_the_slab": "Ru, by 0.56 Å", "adatom's_Bader_charge_e": 0.41, "adatom's_Hirshfeld_moment_muB": 0.0, "change_in_the_work_function_eV": -0.25, "atoms_around_the_adatom_A": "W 0.00 0.00 0.00; Ru -1.46 -1.41 -1.23; Ru 1.25 1.57 -1.31; Ru 1.54 -1.35 -1.25; Ru -1.54 1.50 -1.32; W 0.42 -0.21 -3.30; Ru -0.03 -3.72 -1.39; W -2.31 -0.22 -3.33; Ru -0.04 3.89 -1.37; W -0.38 2.37 -3.39"}, "saddle of the hop": {"energy_over_the_lowest_site_eV": 0.749, "nearest_neighbours_A": "1 Ru at 2.35, 1 Ru at 2.38, 1 Ru at 2.39, 1 Ru at 2.70, 1 W at 2.96", "height_over_the_clean_slab's_outermost_atom_A": 1.03, "most_displaced_atom_of_the_slab": "Ru, by 1.14 Å, with its neighbours 1 W at 2.35, 1 Ru at 2.39, 1 W at 2.52, 1 Ru at 2.58, 1 W at 2.63 Å", "adatom's_Bader_charge_e": 0.42, "adatom's_Hirshfeld_moment_muB": 0.0, "change_in_the_work_function_eV": 0.01, "adatom's_rough_share_of_the_motion_along_the_path": 0.27, "atoms_around_the_adatom_A": "W 0.00 0.00 0.00; Ru 0.06 -2.14 -0.96; Ru 1.25 1.81 -0.92; Ru -1.65 1.41 -1.01; Ru 2.34 -0.94 -0.98; W 0.64 -0.10 -2.88; Ru -2.91 -1.19 -1.06; W -2.05 -0.20 -3.05; W -0.26 2.46 -3.01"}, "saddle of the exchange": {"energy_over_the_lowest_site_eV": 0.558, "nearest_neighbours_A": "1 Ru at 2.34, 1 Ru at 2.40, 1 Ru at 2.52, 1 Ru at 2.63, 1 W at 2.66, 1 W at 2.67", "height_over_the_clean_slab's_outermost_atom_A": 0.27, "most_displaced_atom_of_the_slab": "Ru, by 1.52 Å, with its neighbours 1 W at 2.34, 1 Ru at 2.41, 1 Ru at 2.49, 1 Ru at 2.51 Å", "adatom's_Bader_charge_e": 0.43, "adatom's_Hirshfeld_moment_muB": 0.0, "change_in_the_work_function_eV": 0.17, "adatom's_rough_share_of_the_motion_along_the_path": 0.22, "atoms_around_the_adatom_A": "W 0.00 0.00 0.00; Ru -0.94 -2.06 0.59; Ru -1.06 2.16 -0.07; Ru 1.89 1.64 -0.25; Ru 2.33 -1.21 -0.23; W 1.25 -0.18 -2.35; W -1.51 -0.29 -2.19; W 0.34 2.38 -2.23; Ru -3.25 -1.55 -0.21; Ru 0.82 -3.51 -0.19; Ru -3.46 1.06 -0.33; W -0.63 -2.86 -2.19; W -2.38 2.33 -2.27; W 2.10 -2.76 -2.31"}, "end of the exchange": {"nearest_neighbours_A": "1 Ru at 2.34, 1 Ru at 2.51, 1 W at 2.59, 1 Ru at 2.67, 1 W at 2.72, 1 Ru at 2.79", "height_over_the_clean_slab's_outermost_atom_A": 0.24, "most_displaced_atom_of_the_slab": "Ru, by 2.02 Å, with its neighbours 1 W at 2.34, 1 Ru at 2.46, 1 Ru at 2.52, 1 Ru at 2.62 Å", "place": "in the place of the atom that it pushed out", "adatom's_Bader_charge_e": 0.51, "adatom's_Hirshfeld_moment_muB": 0.0, "change_in_the_work_function_eV": -0.07, "atoms_around_the_adatom_A": "W 0.00 0.00 0.00; Ru -0.74 -1.88 1.19; Ru -0.81 2.37 -0.11; W -1.34 0.21 -2.21; Ru 2.55 -0.76 -0.23; W 1.41 0.29 -2.31; Ru 1.96 1.96 -0.28; Ru -2.83 -1.08 -0.18; Ru 0.97 -3.02 -0.15; W -0.45 -2.36 -2.17; W 0.51 2.85 -2.24; Ru -3.37 1.52 -0.30; W 2.29 -2.30 -2.27; Ru -1.85 -3.67 -0.20"}, "other site 1": {"energy_over_the_lowest_site_eV": 0.0, "nearest_neighbours_A": "1 Ru at 2.38, 1 Ru at 2.40, 1 Ru at 2.41, 1 Ru at 2.52", "height_over_the_clean_slab's_outermost_atom_A": 1.37, "most_displaced_atom_of_the_slab": "Ru, by 0.70 Å", "adatom's_Bader_charge_e": 0.41, "adatom's_Hirshfeld_moment_muB": 0.0, "change_in_the_work_function_eV": -0.25, "atoms_around_the_adatom_A": "W 0.00 0.00 0.00; Ru -1.46 -1.41 -1.24; Ru 1.25 1.57 -1.32; Ru 1.54 -1.35 -1.26; Ru -1.54 1.49 -1.32; W 0.42 -0.21 -3.30; Ru -0.03 -3.73 -1.40; W -2.31 -0.22 -3.33; Ru -0.04 3.90 -1.38; W -0.38 2.37 -3.39"}, "other site 2": {"energy_over_the_lowest_site_eV": 0.0, "nearest_neighbours_A": "1 Ru at 2.38, 2 Ru at 2.40, 1 Ru at 2.53", "height_over_the_clean_slab's_outermost_atom_A": 1.35, "most_displaced_atom_of_the_slab": "Ru, by 0.85 Å", "adatom's_Bader_charge_e": 0.41, "adatom's_Hirshfeld_moment_muB": 0.0, "change_in_the_work_function_eV": -0.24, "atoms_around_the_adatom_A": "W 0.00 0.00 0.00; Ru -1.50 -1.38 -1.21; Ru 1.56 -1.34 -1.24; Ru 1.26 1.58 -1.30; Ru -1.53 1.53 -1.30; W 0.43 -0.19 -3.28; Ru -0.03 -3.68 -1.37; W -2.30 -0.20 -3.31; Ru -0.03 3.91 -1.36; W -0.37 2.39 -3.38"}, "other site 3": {"energy_over_the_lowest_site_eV": 0.0, "place": "1.3 Å from a short bridge", "nearest_neighbours_A": "1 Ru at 2.38, 1 Ru at 2.40, 1 Ru at 2.41, 1 Ru at 2.52", "height_over_the_clean_slab's_outermost_atom_A": 1.37, "most_displaced_atom_of_the_slab": "Ru, by 0.44 Å", "adatom's_Bader_charge_e": 0.41, "adatom's_Hirshfeld_moment_muB": 0.0, "change_in_the_work_function_eV": -0.25, "atoms_around_the_adatom_A": "W 0.00 0.00 0.00; Ru -1.46 -1.41 -1.24; Ru 1.25 1.57 -1.31; Ru 1.54 -1.35 -1.26; Ru -1.54 1.49 -1.32; W 0.42 -0.21 -3.30; Ru -0.03 -3.73 -1.40; W -2.31 -0.23 -3.33; Ru -0.04 3.90 -1.37; W -0.38 2.36 -3.39"}}, "in_the_other_searches": {"r²SCAN+rVV10": {"lowest site": {"nearest_neighbours_A": "1 Ru at 2.37, 1 Ru at 2.38, 1 Ru at 2.41, 1 Ru at 2.55", "size_of_the_adatom's_moment_muB": 0.0}, "saddle of the easiest hop": {"nearest_neighbours_A": "1 Ru at 2.36, 1 Ru at 2.39, 1 Ru at 2.50, 1 Ru at 2.60, 1 W at 2.62", "size_of_the_adatom's_moment_muB": 0.0}}, "RPBE": {"lowest site": {"nearest_neighbours_A": "1 Ru at 2.41, 2 Ru at 2.43, 1 Ru at 2.56", "size_of_the_adatom's_moment_muB": 0.0}, "saddle of the easiest hop": {"nearest_neighbours_A": "1 Ru at 2.37, 1 Ru at 2.41, 1 Ru at 2.42, 1 Ru at 2.75", "size_of_the_adatom's_moment_muB": 0.0}}}, "clean_surface": {"work_function_eV": {"PBEsol": 4.49, "r²SCAN+rVV10": 4.58, "RPBE": 4.2}, "top_layer's_d_band_centre_from_the_Fermi_level_eV": {"PBEsol": {"Ru": -1.17}}, "largest_Hirshfeld_moment_of_an_atom_muB": {"PBEsol": 0.0, "r²SCAN+rVV10": 1.06, "RPBE": 0.0}}, "free_atom": {"moment_muB": {"PBEsol": 6.0, "r²SCAN+rVV10": 6.0, "RPBE": 6.0}, "note": "Each is that method's lowest state, while the real atom has 4 unpaired electrons (by ASE's table)."}, "notes_on_the_results": {"doubts": ["The search in r²SCAN+rVV10 ended with a site or path that DFT hadn't converged and that might change a barrier.", "PBEsol converged on a lower saddle than the one given, which the search's last paths don't include, so it may have missed a lower route.", "r²SCAN+rVV10 converged on a lower minimum than the one given, which the search's last paths don't include, so it may have missed a lower site.", "RPBE converged on a lower saddle than the one given, which the search's last paths don't include, so it may have missed a lower route.", "The search met a structure in which the atom has gone beneath the surface, or displaced or reacted with its atoms, and which is 0.04 eV lower in r²SCAN+rVV10 and 0.09 eV lower in RPBE. So any barriers are those of a metastable adatom, and the barrier to that structure, which wasn't calculated, may be lower.", "In r²SCAN+rVV10 and RPBE a path between sites that is lower than the hop leads down into a rearranged structure, on the corrected potential. It wasn't counted as a hop, so the atom may well sink or react before it hops, and no rates are given.", "The clean slab is magnetic in r²SCAN+rVV10 (up to 1.06 μB on an atom), but not in PBEsol and RPBE. That magnetism may be an error of the functional, which its values then carry.", "The clean slab takes another structure in PBEsol and RPBE than in r²SCAN+rVV10, so their values are for unlike surfaces."]}, "run_times": ["r²SCAN+rVV10 relaxation of a bulk metal in the DFT code (1 atoms): 9 s on 8 vCPUs (AMD EPYC).", "r²SCAN+rVV10 relaxation of a clean slab (64 atoms): 1,320 s on 16 vCPUs (AMD EPYC).", "PBEsol relaxation of a bulk metal in the DFT code (1 atoms): 8 s on 8 vCPUs (AMD EPYC).", "PBEsol relaxation of a clean slab, 2 runs (64 atoms): 107 to 221 s each on 16 vCPUs (AMD EPYC).", "search for sites and paths on the learned potential PET-MAD-S v1.6.0 (65 atoms): 1,734 s on 8 vCPUs (AMD EPYC).", "PBEsol single points that steer the search in the DFT code, 28 runs (65 atoms): 59 to 335 s each on 16 vCPUs (AMD EPYC, AMD EPYC 9755, Intel Xeon, Intel Xeon 6975P-C, Intel Xeon Platinum 8488C).", "search for sites and paths on the learned potential PET-MAD-S v1.6.0, corrected to the DFT points so far, 70 runs (65 atoms): 842 to 5,998 s each on 16 vCPUs (AMD EPYC, Intel Xeon).", "PBEsol points that settle a minimum, and its search for lower states, in the DFT code, 12 runs (65 atoms): 296 to 549 s each on 16 vCPUs (AMD EPYC, AMD EPYC 9755, Intel Xeon, Intel Xeon 6975P-C).", "PBEsol points that settle a saddle, and its search for lower states, in the DFT code, 15 runs (65 atoms): 255 to 1,329 s each on 16 vCPUs (AMD EPYC, AMD EPYC 9755, Intel Xeon, Intel Xeon 6975P-C, Intel Xeon Platinum 8488C).", "PBEsol single point of a clean slab, with the search for lower states, in the DFT code (64 atoms): 272 s on 16 vCPUs (Intel Xeon).", "PBEsol states of a free atom in the DFT code (1 atoms): 13 s on 8 vCPUs (AMD EPYC).", "r²SCAN+rVV10 single point of a clean slab, with the search for lower states, in the DFT code (64 atoms): 518 s on 16 vCPUs (AMD EPYC).", "r²SCAN+rVV10 states of a free atom in the DFT code (1 atoms): 31 s on 8 vCPUs (AMD EPYC).", "r²SCAN+rVV10 points that settle a saddle, and its search for lower states, in the DFT code, 19 runs (65 atoms): 1,190 to 8,342 s each on 16 vCPUs (AMD EPYC, AMD EPYC 9755, Intel Xeon, Intel Xeon 6975P-C).", "r²SCAN+rVV10 points that settle a minimum, and its search for lower states, in the DFT code, 17 runs (65 atoms): 971 to 5,717 s each on 16 vCPUs (AMD EPYC, AMD EPYC 9755, Intel Xeon, Intel Xeon 6975P-C).", "r²SCAN+rVV10 single points that steer the search in the DFT code, 34 runs (65 atoms): 439 to 2,012 s each on 16 vCPUs (AMD EPYC, AMD EPYC 9755, Intel Xeon, Intel Xeon 6975P-C).", "r²SCAN+rVV10 single points that steer the search in the DFT code, 66 runs (65 atoms): 18 to 56 s each on one H100.", "r²SCAN+rVV10 points that settle a minimum, and its search for lower states, in the DFT code, 23 runs (65 atoms): 53 to 169 s each on one H100.", "r²SCAN+rVV10 points that settle a saddle, and its search for lower states, in the DFT code, 36 runs (65 atoms): 54 to 145 s each on one H100.", "RPBE relaxation of a bulk metal in the DFT code (1 atoms): 7 s on 8 vCPUs (AMD EPYC).", "RPBE relaxation of a clean slab, 2 runs (64 atoms): 190 to 278 s each on 16 vCPUs (AMD EPYC).", "RPBE single point of a clean slab, with the search for lower states, in the DFT code (64 atoms): 397 s on 16 vCPUs (Intel Xeon 6975P-C).", "RPBE states of a free atom in the DFT code (1 atoms): 13 s on 8 vCPUs (AMD EPYC).", "RPBE points that settle a saddle, and its search for lower states, in the DFT code, 26 runs (65 atoms): 148 to 1,310 s each on 16 vCPUs (AMD EPYC, Intel Xeon, Intel Xeon Platinum 8259CL).", "RPBE points that settle a minimum, and its search for lower states, in the DFT code, 16 runs (65 atoms): 305 to 1,521 s each on 16 vCPUs (AMD EPYC, AMD EPYC 9755, Intel Xeon).", "RPBE single points that steer the search in the DFT code, 21 runs (65 atoms): 36 to 251 s each on 16 vCPUs (AMD EPYC, AMD EPYC 9755, Intel Xeon, Intel Xeon 6975P-C).", "RPBE points that settle a saddle, and its search for lower states, in the DFT code, 27 runs (65 atoms): 28 to 64 s each on one H100.", "RPBE points that settle a minimum, and its search for lower states, in the DFT code, 7 runs (65 atoms): 28 to 59 s each on one H100.", "RPBE single points that steer the search in the DFT code, 24 runs (65 atoms): 8 to 30 s each on one H100.", "PBEsol single points that steer the search in the DFT code, 2 runs (65 atoms): 12 to 14 s each on one H100.", "PBEsol points that settle a minimum, and its search for lower states, in the DFT code, 2 runs (65 atoms): 39 to 52 s each on one H100.", "PBEsol points that settle a saddle, and its search for lower states, in the DFT code (65 atoms): 53 s on one H100.", "search for sites and paths on the learned potential PET-OMat-S v1.0.0, corrected to the DFT points so far, 11 runs (65 atoms): 933 to 2,902 s each on 16 vCPUs (AMD EPYC, Intel Xeon).", "PBEsol relaxation of a clean slab (64 atoms): 21 s on one H100.", "PBEsol single point of a clean slab, with the search for lower states, in the DFT code (64 atoms): 28 s on one H100.", "r²SCAN+rVV10 relaxation of a clean slab (64 atoms): 30 s on one H100.", "r²SCAN+rVV10 single point of a clean slab, with the search for lower states, in the DFT code (64 atoms): 25 s on one H100.", "RPBE relaxation of a clean slab (64 atoms): 12 s on one H100.", "RPBE single point of a clean slab, with the search for lower states, in the DFT code (64 atoms): 19 s on one H100."]}